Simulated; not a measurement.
{"series": "Capture at the levels of Cd_C in diamond", "what_changes": "the charge", "about": "These values are gathered from the members' own records, and the series may have further members that aren't given here. A pair of members is compared in the methods that have both. The methods disagree on it if two put it in opposite orders, each by more than any stated margin, and it's otherwise too close to tell if one is within that margin. Signs are counted likewise. A percentage is null where the mean size is within the margin. Agreement between methods doesn't show that they're right.", "quantities": [{"quantity": "the level above the valence band, in eV", "methods_and_checks": ["DFT, in supercells of 120 to 224 sites, with the screened hybrid HSE06, r²SCAN with 1/ε∞ of exact exchange (DD-r²SCAN), the middle-range hybrid HISS and plain r²SCAN. Each has its own band edges and its own curves, along the line between the two charges' minima. A small v is a vacancy. HSE06's levels passed their lab check, missing 55 measured ones, mostly in Si, Ge and GaN, by 0.13 eV on average (10% of the gap), while HISS's and r²SCAN's failed it. HSE06's differences within a host missed by 0.14 eV, nearly their own mean size, its only three in oxides were about 0.4 eV too shallow, and no gate oxide or silicon nitride was checked."], "members": [{"member": "(+1/0)", "HSE06": 1.6, "DD-r²SCAN": 1.8, "HISS": 1.93, "r²SCAN": 1.2}, {"member": "(0/-1)", "HSE06": 2.52, "DD-r²SCAN": 2.7, "HISS": 2.85, "r²SCAN": 2.14}, {"member": "(-1/-2)", "HSE06": 3.48, "DD-r²SCAN": 3.66, "HISS": 3.83, "r²SCAN": 3.07}], "agreement": {"margin": 0.03, "all methods": {"on_each_member's_sign": {"agree": 3, "disagree": 0}, "on_each_pair's_order": {"agree": 3, "disagree": 0}}, "DD-r²SCAN against HSE06": {"on_each_member's_sign": {"agree": 3, "disagree": 0}, "on_each_pair's_order": {"agree": 3, "disagree": 0}, "mean_difference": 0.187, "mean_absolute_difference_as_percent_of_the_mean_size": 7.4, "mean_absolute_difference_in_changes_between_members_as_percent_of_their_mean_size": 1.1}, "HISS against HSE06": {"on_each_member's_sign": {"agree": 3, "disagree": 0}, "on_each_pair's_order": {"agree": 3, "disagree": 0}, "mean_difference": 0.337, "mean_absolute_difference_as_percent_of_the_mean_size": 13.3, "mean_absolute_difference_in_changes_between_members_as_percent_of_their_mean_size": 1.1}, "r²SCAN against HSE06": {"on_each_member's_sign": {"agree": 3, "disagree": 0}, "on_each_pair's_order": {"agree": 3, "disagree": 0}, "mean_difference": -0.397, "mean_absolute_difference_as_percent_of_the_mean_size": 15.7, "mean_absolute_difference_in_changes_between_members_as_percent_of_their_mean_size": 1.6}}}, {"quantity": "the mean of the two charges' relaxation energies, in eV", "methods_and_checks": ["DFT, in supercells of 120 to 224 sites, with the screened hybrid HSE06, r²SCAN with 1/ε∞ of exact exchange (DD-r²SCAN), the middle-range hybrid HISS and plain r²SCAN. Each has its own band edges and its own curves, along the line between the two charges' minima. A small v is a vacancy. These missed their lab check: 20 in HSE06, mostly in GaN, were too large by 0.17 eV on average (53% of their mean), as an offset and not a factor, though changes within a host were good to 28%."], "members": [{"member": "(+1/0)", "HSE06": 0.13, "DD-r²SCAN": 0.13, "HISS": 0.14, "r²SCAN": 0.1}, {"member": "(0/-1)", "HSE06": 0.12, "DD-r²SCAN": 0.13, "HISS": 0.14, "r²SCAN": 0.09}, {"member": "(-1/-2)", "HSE06": 0.11, "DD-r²SCAN": 0.11, "HISS": 0.12, "r²SCAN": 0.08}], "agreement": {"margin": 0.03, "all methods": {"on_each_member's_sign": {"agree": 3, "disagree": 0}, "on_each_pair's_order": {"agree": 0, "disagree": 0, "too_close_to_tell": 3}}, "DD-r²SCAN against HSE06": {"on_each_member's_sign": {"agree": 3, "disagree": 0}, "on_each_pair's_order": {"agree": 0, "disagree": 0, "too_close_to_tell": 3}, "mean_difference": 0.00333, "mean_absolute_difference_as_percent_of_the_mean_size": 2.8, "mean_absolute_difference_in_changes_between_members_as_percent_of_their_mean_size": null}, "HISS against HSE06": {"on_each_member's_sign": {"agree": 3, "disagree": 0}, "on_each_pair's_order": {"agree": 0, "disagree": 0, "too_close_to_tell": 3}, "mean_difference": 0.0133, "mean_absolute_difference_as_percent_of_the_mean_size": 11.1, "mean_absolute_difference_in_changes_between_members_as_percent_of_their_mean_size": null}, "r²SCAN against HSE06": {"on_each_member's_sign": {"agree": 3, "disagree": 0}, "on_each_pair's_order": {"agree": 0, "disagree": 0, "too_close_to_tell": 3}, "mean_difference": -0.03, "mean_absolute_difference_as_percent_of_the_mean_size": 25.0, "mean_absolute_difference_in_changes_between_members_as_percent_of_their_mean_size": null}}}]}